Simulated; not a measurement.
{"defect": "Sc in place of Hf", "place": "0.7 Å into the amorphous HfO₂ from interface 1, amorphous InGaZn₄O₇ under amorphous HfO₂", "stack": "amorphous HfO₂ on amorphous InGaZn₄O₇", "series": ["an impurity on one Hf site of amorphous HfO₂ (at atom Hf175) in a stack of amorphous HfO₂ on amorphous InGaZn₄O₇, by its element"], "model": "The clean cell has 263 atoms and is 11.0 × 11.0 Å in the plane. It repeats 14 Å of amorphous InGaZn₄O₇ and 12 Å of amorphous HfO₂, with no vacuum. The periodic stack has 14 Å of amorphous InGaZn₄O₇ and 12 Å of amorphous HfO₂, with two abrupt interfaces and no hydrogen. Both glasses were melted and quenched together, with walls to keep their cations from mixing, on the learned potential NEP89, and then annealed on the learned potential PET-MAD, while a restraint kept the layers from polarising along the normal. This one was chosen from 10 that r²SCAN relaxed, by their energies, gaps, built-in fields and odd coordinations. r²SCAN aged it by keeping whichever of 560 local disturbances lowered it, and relaxed its atoms and its period at a fixed area. It is one model of many possible local structures.", "method": "Plane-wave PAW DFT in our DFT code, with waves that fade out about a cutoff of 510 eV and end at 561, the one k-point (¼, ¼, ¼) and 0.01 eV of Gaussian smearing. The meta-GGA r²SCAN and the screened hybrid HSE06 each relaxed all the atoms, at a fixed lattice. The learned potential PET-MAD, which knows no charge, relaxed 42 starts near this site and proposed 9 forms. Rough neutral single points, and then the relaxed states' orbitals, suggested which charges could be stable with the Fermi level between about 0.0 and 4.1 eV on HSE06's scale below. No charge past ±4 was tried, nor past ±2 in a cell that differs from the clean one only by an O atom or an added H. r²SCAN relaxed the likeliest forms, and some that were built by rule, with the charge +1, 0 or −1. In each charge that it held, it also relaxed any new form among the lowest two that another learned potential found from those forms and 32 or more distortions. That search had two rounds, whose starts and forms are counted together, repeats included. The second had more and other distortions, and handed up to twice as many forms to r²SCAN. HSE06 relaxed the lowest of them and further starts, with the charge +1, 0 or −1. Each charge's lowest state was then solved again, in every functional, with a free spin and a search for lower electronic states. A charge counts only if it stays at the defect. Its periodic images are removed by this study's own solution of Komsa and Pasquarello's model, with a Gaussian charge and a fitted dipole between layers of calculated permittivity, lined up at the far atoms. As a check, HSE06 relaxed each state again in a cell of twice the area, without that search. A layer's band edges are calculated apart, in the same functional on a k-mesh, and lined up by the potential at its inner atoms. They are the bulk material's, and lack a thin layer's confinement, though a monolayer's are those of the lone sheet. A crystal's have r²SCAN's shift from spin–orbit coupling, which nothing else has, and a glass's lie in the tails of its bands. No energy has vibrations or temperature.", "known_errors": "Against 10 measured levels of dangling bonds at Si and SiC under SiO₂, HSE06 was 0.58 eV off on average (28% of the gap). That failed our check, as it did no better between like cases than predicting no change. On Si its +1/0 levels were on average 0.31 eV too low (28%), and its 0/−1 levels 0.13 eV too high (12%). On SiC those of a C adatom over a second-layer C, which may not be the measured centre, were 2.01 eV too high (62%). Against 46 measured levels of main-group defects in bulk crystals, placed in the middle of such stacks' channels, HSE06 gave a value for 43, and was 0.13 eV off on average (7% of the gap). That missed our marks, but beat predicting no change between like cases. Against 24 measured levels of transition metals placed likewise, HSE06 was 0.18 eV off on average (13% of the gap). That passed our check. Against 9 measured levels in insulators, which are less surely assigned, HSE06 gave a value for 7, and was 0.54 eV off on average (8% of the insulator's calculated gap), mostly too low. That missed our marks, but beat predicting no change between like cases. Against 36 measured valence offsets at insulators, HSE06 was 0.73 eV off on average (36% of their size), mostly too low. That missed our marks, but beat predicting no change between like cases. HSE06's isotropic hyperfine couplings were a median of 22% from 9 measured ones. That missed our marks, but beat predicting no change between like cases. A 4×4 k-mesh moved r²SCAN's formation energies of seven defects by up to 0.03 eV (about 1%) in a stack on Si that is 12 Å wide, and a Si vacancy's by 0.18 eV (about 5%) in one of 11 Å. The search for forms had one round unless the method says two, and it can miss a lower one, above all in a glass. After one round, a harder search put some charge over 0.1 eV lower in r²SCAN in 18 of 70 random defects, by 0.55 eV on average (19% of those formation energies) and up to 1.3. After two, a third round did so in 8 of 50 others, by 0.47 eV on average (23% of those formation energies) and up to 1.0. A state with fewer than two unpaired electrons had our DFT code's light search for lower electronic states, and its standard one lowered none of 180 such states. In 139 defects, VASP's r²SCAN levels on the same structures differed by 0.02 eV on average (0.8% of the first layer's HSE06 gap).", "notes": ["In charge −1 the atoms ended in different forms in HSE06 and r²SCAN, so part of their difference is one of structure.", "In HSE06's charge +1 the stack's own anions have bonded to each other (O210–O213), which takes two holes. A level that makes such a bond may be the stack's own, and the search reaches it beside only some defects.", "The defect may have further levels in its own layer's wider gap, since a charge whose orbital lies in the bands of amorphous InGaZn₄O₇ can't be kept on it here.", "In HSE06 the valence band of amorphous HfO₂ reaches into the gap of amorphous InGaZn₄O₇, to 0.28 eV, so a level or a Fermi level under that lies in that band."], "conventions": "Edges, levels and orbitals count from each functional's own valence edge of amorphous InGaZn₄O₇, where that layer comes nearest to the defect. A formation energy has the Fermi level there, and exchanges atoms with hcp Sc and hcp Hf. A solid element has its r²SCAN structure, a dense k-mesh, and no spin unless it's Cr, Mn, Fe, Co or Ni. A hybrid's energy for a metal is a doubtful zero, as the program often warned there of an unstable state, and its search lowered Co and Ni by 0.1 to 0.3 eV an atom. Atoms keep their numbers in the clean stack. The near atoms' places count from the defect's centre, with z across the layers. Each is at its periodic image nearest that, so a bond may cross the cell's edge. An IAO charge is an atom's charge in our DFT code's intrinsic atomic orbitals. A distortion includes any shift of whole layers against each other, which so small a cell can exaggerate.", "the_site_in_the_clean_stack_in_HSE06": {"atoms": [{"atom": "Hf175", "bonds_angstrom": ["O 1.939", "O 1.977", "O 2.015", "O 2.046", "O 2.187"], "iao_charge": 1.47}]}, "band_edges_eV": {"HSE06": {"amorphous InGaZn₄O₇": {"valence": 0.0, "conduction": 2.47}, "amorphous HfO₂": {"valence": 0.28, "conduction": 5.83}}, "HISS": {"amorphous InGaZn₄O₇": {"valence": 0.0, "conduction": 3.4}, "amorphous HfO₂": {"valence": 0.32, "conduction": 6.67}}, "TASK": {"amorphous InGaZn₄O₇": {"valence": 0.0, "conduction": 2.25}, "amorphous HfO₂": {"valence": 0.09, "conduction": 5.41}}, "r²SCAN": {"amorphous InGaZn₄O₇": {"valence": 0.0, "conduction": 1.32}, "amorphous HfO₂": {"valence": 0.14, "conduction": 4.58}}}, "lowest held charges as the Fermi level rises through the gap of amorphous InGaZn₄O₇": {"HSE06": ["+1", "−1"], "HISS": ["+1", "−1"], "TASK": ["+1", "0", "−1"], "r²SCAN": ["+1", "0", "−1"]}, "charge_transition_levels": [{"charges": "+1/0", "eV": {"HSE06": 1.61, "HISS": 2.15, "TASK": 0.48, "r²SCAN": 0.49}, "against amorphous InGaZn₄O₇": {"in the gap": ["HSE06", "HISS", "TASK", "r²SCAN"]}, "in_HSE06": {"both_charges_can_be_the_lowest": false, "note": "The two charges differ in their bonds, so the distortion and any relaxation energy include that rebonding, which may have a barrier.", "from the edges of amorphous InGaZn₄O₇, eV": {"over_valence": 1.61, "under_conduction": 0.86}, "from the edges of amorphous HfO₂, eV": {"over_valence": 1.34, "under_conduction": 4.22}, "eV in a cell of twice the area": 1.62}}, {"charges": "+1/−1", "eV": {"HSE06": 1.53, "HISS": 2.05, "TASK": 0.5, "r²SCAN": 0.58}, "against amorphous InGaZn₄O₇": {"in the gap": ["HSE06", "HISS", "TASK", "r²SCAN"]}, "in_HSE06": {"both_charges_can_be_the_lowest": true, "mass_weighted_distortion_angstrom_root_u": 12.9, "note": "The two charges differ in their bonds, so the distortion and any relaxation energy include that rebonding, which may have a barrier.", "from the edges of amorphous InGaZn₄O₇, eV": {"over_valence": 1.53, "under_conduction": 0.95}, "from the edges of amorphous HfO₂, eV": {"over_valence": 1.25, "under_conduction": 4.3}, "eV in a cell of twice the area": 1.51}}, {"charges": "0/−1", "eV": {"HSE06": 1.44, "HISS": 1.96, "TASK": 0.51, "r²SCAN": 0.66}, "against amorphous InGaZn₄O₇": {"in the gap": ["HSE06", "HISS", "TASK", "r²SCAN"]}, "in_HSE06": {"both_charges_can_be_the_lowest": false, "mass_weighted_distortion_angstrom_root_u": 9.2, "note": "The two charges differ in their bonds, so the distortion and any relaxation energy include that rebonding, which may have a barrier.", "from the edges of amorphous InGaZn₄O₇, eV": {"over_valence": 1.44, "under_conduction": 1.03}, "from the edges of amorphous HfO₂, eV": {"over_valence": 1.16, "under_conduction": 4.39}, "eV in a cell of twice the area": 1.4}}], "U = E(q+1) + E(q−1) − 2E(q), in eV, by q": {"0": {"HSE06": -0.17, "HISS": -0.19, "TASK": 0.04, "r²SCAN": 0.17}}, "charge_states": [{"charge": "+1", "formation_energy_eV": {"HSE06": 0.26, "HISS": -0.19, "r²SCAN": 1.41}, "in_HSE06": {"net_spin_moment_mu_B": 0, "atoms": [{"atom": "Sc264", "bonds_angstrom": {"O243": 1.954, "O236": 1.972, "O195": 2.055, "O210": 2.169, "O220": 2.217}, "iao_charge": 1.33}, {"atom": "Zn37", "bonds_angstrom": {"O220": 1.983, "O117": 1.984, "O137": 1.993, "O127": 2.047}, "bond_angles_degrees": [97.5, 100.4, 104.5, 112.2, 114.7, 124.7], "iao_charge": 1.48, "iao_charge_in_the_clean_stack": 1.5}, {"atom": "O210", "bonds_angstrom": {"O213": 1.471, "Hf182": 2.131, "Sc264": 2.169}, "bond_angles_degrees": [69.8, 127.5, 150.8], "iao_charge": -0.45, "iao_charge_in_the_clean_stack": -0.84}], "new_bonds_angstrom": {"O195–Sc264": 2.05, "O210–O213": 1.47, "O210–Sc264": 2.17, "O220–Sc264": 2.22, "O236–Sc264": 1.97, "O243–Sc264": 1.95}, "broken_bonds_angstrom": {"Zn37–O210": 3.27}, "largest_move_of_a_host_atom_angstrom": {"within 5 Å": 0.91, "beyond": 0.29}, "included_correction_for_periodic_images_eV": 0.02, "near_atoms_angstrom": {"Sc264": [0.0, 0.0, -0.02], "O243": [1.8, 0.41, -0.66], "O236": [-1.18, 1.52, -0.47], "O195": [0.66, 0.73, 1.78], "O210": [-0.08, -1.68, 1.35], "O220": [-0.18, -1.05, -1.96], "Zn36": [1.54, -0.2, -2.6], "O131": [-2.81, -1.31, 0.13], "O213": [0.77, -1.92, 2.52], "Zn24": [-0.57, 2.6, -2.04], "Hf158": [-0.37, -0.31, 3.37], "Zn37": [-0.16, -3.01, -1.64], "Zn35": [-1.38, -0.23, -3.24], "Hf150": [2.24, 1.96, 1.98], "Zn29": [2.33, 2.26, -1.51], "O190": [2.6, -1.87, -1.65], "O191": [1.95, 3.03, 0.26], "O139": [-1.97, 0.76, 2.96], "O117": [0.87, -3.91, -0.2], "Hf182": [0.05, -3.77, 1.74], "O127": [-1.99, -3.83, -1.21], "O137": [0.48, -4.03, -3.22]}}, "change of HSE06's formation energy in a cell of twice the area, eV": 0.03, "higher_forms_without_the_electronic_search": {"r²SCAN": [{"eV_higher": 0.28, "net_spin_moment_mu_B": 0, "new_bonds_angstrom": {"O94–Hf153": 2.77, "O131–Sc264": 2.35, "Hf158–O210": 2.16, "O195–O243": 1.48, "O210–Sc264": 1.93, "O220–Sc264": 2.07, "O236–Sc264": 1.99, "O243–Sc264": 2.12}, "broken_bonds_angstrom": {"Ga3–O67": 2.61, "Zn29–O243": 3.01, "Zn36–O243": 2.66, "Zn37–O210": 3.3, "O75–Hf165": 2.97, "O119–Hf171": 3.11}}]}}, {"charge": "0", "formation_energy_eV": {"HSE06": 1.88, "HISS": 1.96, "r²SCAN": 1.9}, "in_HSE06": {"net_spin_moment_mu_B": 1, "atoms": [{"atom": "Sc264", "bonds_angstrom": {"O243": 1.982, "O236": 2.001, "O210": 2.035, "O195": 2.067, "O220": 2.238}, "iao_charge": 1.33}, {"atom": "O213", "bonds_angstrom": {"Hf182": 2.081, "Hf158": 2.11}, "bond_angles_degrees": [111.6], "iao_charge": -0.54, "iao_charge_in_the_clean_stack": -0.74}, {"atom": "O210", "bonds_angstrom": {"Sc264": 2.035, "Hf182": 2.073, "Hf158": 2.272}, "bond_angles_degrees": [99.9, 105.7, 150.9], "iao_charge": -0.71, "iao_charge_in_the_clean_stack": -0.84}, {"atom": "Zn37", "bonds_angstrom": {"O117": 1.98, "O220": 1.984, "O137": 2.016, "O127": 2.038}, "bond_angles_degrees": [99.7, 101.6, 102.1, 110.2, 115.2, 125.0], "iao_charge": 1.48, "iao_charge_in_the_clean_stack": 1.5}], "new_bonds_angstrom": {"Hf158–O210": 2.27, "O195–Sc264": 2.07, "O210–Sc264": 2.04, "O220–Sc264": 2.24, "O236–Sc264": 2.0, "O243–Sc264": 1.98}, "broken_bonds_angstrom": {"Zn37–O210": 3.22}, "largest_move_of_a_host_atom_angstrom": {"within 5 Å": 0.9, "beyond": 0.17}, "hirshfeld_spins": {"O213": 0.64, "O210": 0.3}, "hyperfine_couplings_MHz": [{"atom": "O213", "isotope": "O-17", "isotropic": -42.0, "principal_values": [-260.6, 66.2, 68.4]}, {"atom": "O210", "isotope": "O-17", "isotropic": -53.8, "principal_values": [-159.4, -1.6, -0.4]}, {"atom": "Hf182", "isotope": "Hf-177", "isotropic": -25.8, "principal_values": [-26.1, -25.7, -25.5]}, {"atom": "O258", "isotope": "O-17", "isotropic": -11.9, "principal_values": [-25.2, -5.3, -5.2]}], "included_correction_for_periodic_images_eV": 0.0, "near_atoms_angstrom": {"Sc264": [0.0, 0.0, 0.0], "O243": [1.82, 0.43, -0.67], "O236": [-1.19, 1.55, -0.44], "O210": [-0.23, -1.55, 1.29], "O195": [0.73, 0.77, 1.78], "O220": [-0.18, -1.02, -1.98], "Zn36": [1.54, -0.16, -2.6], "O131": [-2.88, -1.29, 0.08], "Hf158": [-0.28, -0.42, 3.26], "Zn24": [-0.58, 2.63, -2.01], "Zn37": [-0.17, -2.97, -1.6], "Zn35": [-1.38, -0.19, -3.25], "Zn29": [2.32, 2.3, -1.49], "O190": [2.6, -1.86, -1.65], "Hf150": [2.29, 2.0, 1.95], "O139": [-1.93, 0.74, 2.96], "O191": [1.95, 3.1, 0.26], "O213": [0.92, -2.14, 3.07], "O117": [0.86, -3.83, -0.15], "Hf182": [0.05, -3.55, 1.8], "O127": [-2.0, -3.79, -1.25], "O137": [0.46, -4.0, -3.21]}}, "change of HSE06's formation energy in a cell of twice the area, eV": 0.04}, {"charge": "−1", "formation_energy_eV": {"HSE06": 3.31, "HISS": 3.91, "r²SCAN": 2.57}, "in_HSE06": {"net_spin_moment_mu_B": 0, "atoms": [{"atom": "Sc264", "bonds_angstrom": {"O210": 1.944, "O243": 1.992, "O236": 2.033, "O195": 2.071, "O220": 2.243}, "iao_charge": 1.3}], "new_bonds_angstrom": {"Zn59–O122": 2.27, "O195–Sc264": 2.07, "O210–Sc264": 1.94, "O220–Sc264": 2.24, "O236–Sc264": 2.03, "O243–Sc264": 1.99}, "largest_move_of_a_host_atom_angstrom": {"within 5 Å": 0.21, "beyond": 0.65}, "included_correction_for_periodic_images_eV": 0.03, "near_atoms_angstrom": {"Sc264": [-0.06, -0.07, -0.09], "O243": [1.78, 0.41, -0.67], "O195": [0.65, 0.54, 1.76], "O210": [-0.24, -1.91, 0.5], "O236": [-1.22, 1.56, -0.47], "O220": [-0.16, -0.91, -2.16], "Zn36": [1.54, -0.06, -2.65], "Zn37": [-0.16, -2.81, -1.37], "O131": [-2.94, -1.28, 0.06], "Zn24": [-0.56, 2.65, -2.02], "Hf158": [-0.27, -0.48, 3.37], "Zn29": [2.32, 2.21, -1.3], "Hf150": [2.18, 1.83, 2.04], "O190": [2.54, -1.82, -1.64], "O191": [1.89, 3.01, 0.4], "O139": [-1.95, 0.72, 2.96], "Zn35": [-1.42, -0.14, -3.34]}}, "change of HSE06's formation energy in a cell of twice the area, eV": -0.01, "higher_forms_without_the_electronic_search": {"r²SCAN": [{"eV_higher": 0.7, "net_spin_moment_mu_B": 0, "new_bonds_angstrom": {"Zn31–O104": 2.05, "Zn50–O131": 1.98, "Hf158–O210": 2.34, "Hf168–O210": 2.09, "O195–Sc264": 2.07, "O210–Sc264": 1.97, "O220–Sc264": 2.24, "O236–Sc264": 1.95, "O243–Sc264": 2.08}, "broken_bonds_angstrom": {"Zn37–O210": 3.78, "Zn50–O104": 2.68, "O131–Hf168": 3.62, "Hf164–O233": 2.86, "Hf182–O210": 3.41}}]}}], "to_add_to_HSE06's_formation_energies_eV": {"with Hf from amorphous HfO₂ that is in equilibrium with the element O": -10.39}, "agreement_of_the_functionals": {"formation_energies_of_one_sign": "2 of 3"}, "run_times": ["r²SCAN relaxation in our DFT code, 10 runs (263 atoms): 108 to 961 s each on 16 vCPUs (AMD EPYC, AMD EPYC 9755, Intel Xeon).", "search of the defect's forms with the learned potential PET-MAD, 2 runs (263 atoms): 216 to 254 s each on 16 vCPUs (AMD EPYC).", "r²SCAN single point with a search for lower states in our DFT code, 4 runs (263 atoms): 173 to 445 s each on 32 vCPUs (AMD EPYC).", "r²SCAN rough single points on the proposed forms in our DFT code, 3 runs (263 atoms): 76 to 510 s each on 16 vCPUs (AMD EPYC, Intel Xeon).", "relaxations with a learned potential, and not DFT, 6 runs (263 atoms): 8 to 15 s each on one shared H100.", "HSE06 relaxation in our DFT code, 2 runs (263 to 526 atoms): 42 to 44 s each on one H200.", "HSE06 single point with a search for lower states in our DFT code, 4 runs (263 atoms): 1,211 to 1,928 s each on 32 vCPUs (AMD EPYC).", "HSE06 relaxation in our DFT code, 5 runs (263 atoms): 538 to 1,934 s each on 32 vCPUs (AMD EPYC, AMD EPYC 9755, Intel Xeon).", "HISS single point with a search for lower states in our DFT code, 3 runs (263 atoms): 82 to 97 s each on one H100.", "HISS single point with a search for lower states in our DFT code (263 atoms): 1,617 s on 32 vCPUs (AMD EPYC).", "TASK single point with a search for lower states in our DFT code, 3 runs (263 atoms): 19 to 27 s each on one H100.", "TASK single point with a search for lower states in our DFT code (263 atoms): 174 s on 32 vCPUs (AMD EPYC).", "HSE06 single point with a search for lower states in our DFT code (263 atoms): 135 s on one H100.", "r²SCAN relaxation in our DFT code (263 atoms): 17 s on one H100.", "HSE06 relaxation in our DFT code, 3 runs (526 atoms): 84 to 188 s each on one H100."]}